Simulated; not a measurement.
{"formula": "LuHCl", "space_group": "R-3m", "property": "Seebeck coefficient against doping and temperature", "of": {"carriers": "electrons"}, "method": {"name": "Boltzmann equation at a constant relaxation time, on r²SCAN's bands with spin–orbit coupling and without rVV10", "program": "The DFT code and BoltzTraP2 26.3.1", "known_error": "In our tests on six undoped semimetals at 300 K, it had the wrong sign in four, and missed the measured coefficients by 9 to 177 μV/K. In later tests with the DFT code on ScAs and WSi₂, whose bands overlap by over 1 eV, it had the right signs, and missed their small coefficients by up to 7 μV/K. Our only test on a doped crystal whose bands overlap by over 0.1 eV in r²SCAN was Cu₃SbSe₄, which is really a semiconductor, and there it missed measured coefficients by up to 340 μV/K. Our checks add no k-points between the lines that a note describes, so a value can occasionally be off by several times what they show, above all where many bands cross near an edge, as in a supercell."}, "notes": ["Each mass is that of one parabolic band with as many electrons and the same conductivity or Seebeck coefficient. Those are of the electrons alone, and count the undoped crystal's own among them.", "While one sign of carrier conducts, the coefficient depends on how the relaxation time changes with energy, and not on its length. The second set of values has scattering in proportion to the density of states, which in doped crystals missed measurements by more, nearly always falling short, and sometimes had the wrong sign. Among undoped semimetals it had the measured sign in CoSi, NbP, NbAs, TaAs and ScAs, but on r²SCAN's bands not in Fe₂VAl.", "Doping only moves the Fermi level in the static crystal's bands, which is crude at 10²¹ per cm³. Phonon drag and polarons are left out, and whether the crystal can be so doped or so heated isn't calculated."], "caution": "Some of these results are doubtful; see the notes after them.", "values": {"net_doping_per_cm3": [1e+18, 1e+19, 1e+20, 1e+21], "seebeck_coefficient_microvolt_per_K": {"300 K": [-23, -23, -24, -21], "600 K": [-32, -33, -34, -37], "900 K": [-35, -35, -38, -46]}, "seebeck_coefficient_with_scattering_by_density_of_states_microvolt_per_K": {"300 K": [47, 46, 35, -13], "600 K": [91, 90, 86, 21], "900 K": [89, 89, 89, 59]}, "seebeck_coefficient_by_axis_microvolt_per_K": {"a": {"300 K": [-23, -23, -24, -21], "600 K": [-32, -32, -34, -37], "900 K": [-34, -35, -37, -47]}, "c": {"300 K": [-35, -34, -26, 7], "600 K": [-72, -71, -62, -7], "900 K": [-95, -94, -85, -28]}}, "conductivity_over_relaxation_time_1e18_per_ohm_m_s": {"300 K": [52, 52, 53, 69], "600 K": [52, 53, 54, 69], "900 K": [54, 54, 55, 69]}, "conductivity_over_relaxation_time_by_axis_1e18_per_ohm_m_s": {"a": {"300 K": [76, 76, 78, 100], "600 K": [78, 78, 80, 100], "900 K": [80, 80, 82, 100]}, "c": {"300 K": [2.9, 2.9, 3.1, 3.1], "600 K": [2.2, 2.2, 2.4, 2.9], "900 K": [1.8, 1.8, 1.9, 2.5]}}, "undoped_seebeck_coefficient_microvolt_per_K": {"300 K": -23, "600 K": -32, "900 K": -35}, "undoped_seebeck_coefficient_with_scattering_by_density_of_states_microvolt_per_K": {"300 K": 47, "600 K": 91, "900 K": 89}, "undoped_seebeck_coefficient_by_axis_microvolt_per_K": {"a": {"300 K": -23, "600 K": -32, "900 K": -34}, "c": {"300 K": -35, "600 K": -72, "900 K": -95}}, "undoped_conductivity_over_relaxation_time_1e18_per_ohm_m_s": {"300 K": 52, "600 K": 52, "900 K": 54}, "undoped_conductivity_over_relaxation_time_by_axis_1e18_per_ohm_m_s": {"a": {"300 K": 76, "600 K": 78, "900 K": 80}, "c": {"300 K": 2.9, "600 K": 2.2, "900 K": 1.8}}, "undoped_carriers_of_each_sign_per_cm3": {"300 K": 5.6e+20, "600 K": 5.8e+20, "900 K": 6.2e+20}, "fermi_level_above_the_conduction_band_bottom_eV": {"300 K": [0.1, 0.1, 0.11, 0.19], "600 K": [0.08, 0.09, 0.1, 0.19], "900 K": [0.06, 0.06, 0.07, 0.18]}, "conductivity_mass_in_electron_masses": {"300 K": [0.92, 0.92, 0.93, 0.99], "600 K": [0.95, 0.95, 0.96, 1.0], "900 K": [0.99, 0.99, 1.0, 1.0]}, "seebeck_mass_in_electron_masses": {"300 K": [2.3, 2.3, 2.3, 2.0], "600 K": [2.2, 2.2, 2.1, 2.0], "900 K": [2.0, 2.0, 2.0, 1.9]}, "highest_power_factor_over_relaxation_time_1e10_W_per_m_K2_s": {"300 K": 3.3, "600 K": 9.3, "900 K": 15}, "doping_at_that_power_factor_per_cm3": {"300 K": 5e+20, "600 K": 1e+21, "900 K": 1e+21}, "seebeck_coefficient_at_that_power_factor_microvolt_per_K": {"300 K": -23, "600 K": -37, "900 K": -46}, "overlap_of_these_bands_eV": 0.53}, "structure": {"cell": {"a": 3.61, "c": 26.827}, "sites": [["Lu", "6c", 0, 0, 0.1182], ["H", "6c", 0, 0, 0.1969], ["Cl", "6c", 0, 0, 0.3891]], "relaxed_in": "r²SCAN+rVV10", "starting_structure": "a calculated one from the Materials Project"}, "ground_state": {"method": "r²SCAN+rVV10", "program": "dft", "energy_above_hull_meV_per_atom": 0, "magnetic_order": "none"}, "notes_on_the_results": {"notes": ["The undoped crystal's own electrons and holes change the coefficient by 10 μV/K or more up to 10²¹ per cm³ at 300 K, up to 10²¹ at 600 K and up to 10²¹ at 900 K, and the second set's often at heavier doping and lower temperature too. Those values hang on the overlap, and on giving electrons and holes the same relaxation time. r²SCAN can close a real gap. HSE06 gives these bands no gap.", "The bands have an overlap of 0.53 eV, against an overlap of 0.62 eV without spin–orbit coupling. A narrow gap or an overlap can change much with the method, and these results with it.", "Within 0.3 eV of their bottom, the conduction bands have minima at the zone-boundary point k = (0.5, 0, 0.5) (3 valleys). Here k is in the reciprocal axes of the conventional cell. Valleys with a barrier of under 15 meV between them count as one. Where two bands cross, the interpolation can make the crossing look like a valley.", "The sums count the calculated bands' states within 1.2 eV of the band edges, with BoltzTraP2's limit on the Fermi function's argument (fd._FD_XMAX) set to 60. For the second set, our script finds the mean squared velocity at each energy in bins of 0.005 meV, on up to eight randomly shifted k-meshes.", "BoltzTraP2 interpolated the bands from 975 k-points that symmetry leaves distinct, and misses further points near the edges by about 1 meV. The crystal's lattice planes lie up to 8.9 Å apart, so each k-point near a band edge was put on a line of 12 across the zone, at right angles to those planes. As a check, the sums were repeated with lines of half as many, and with a Fourier series that is smoother from one line to the next, and on a coarser mesh of the interpolated bands, each time with other random shifts. That changes the given tables of Seebeck coefficients and conductivities by 1% or less, with a coefficient's size taken as at least 86 μV/K and at most 500.", "If the real crystal has a gap, even HSE06 may leave it too narrow or closed, since the structure was relaxed without one, which can move the bonds that set it.", "The undoped values hang on the overlap, and the coefficient above all on the assumption that electrons and holes have the same relaxation time. At 300, 600 and 900 K the two sets disagree even in its sign, so the bands alone don't settle it.", "The values without an axis are for grains of all orientations side by side. It can conduct under 5% as well along c as it does at best, so the coefficient there is of little use, and a few carriers of the other sign can set it.", "The highest power factor is sought among the dopings of 10¹⁷ to 10²¹ per cm³ that give the coefficient the carriers' own sign, and leave the Fermi level within 0.5 eV of the overlap. At 600 and 900 K it is still rising at one of those limits. At 300, 600 and 900 K its coefficient is under 100 μV/K in size, so the carriers' own conduction of heat would leave a poor thermoelectric."]}, "run_times": {"this_property": ["r²SCAN single point, 2 runs (6 atoms): 6 s (100 k-points) and 13 s (1,024 k-points) on 4 vCPUs (Intel Xeon).", "r²SCAN single point with band energies, 2 runs (6 atoms, 578 k-points): 10 s (bands at 18 k-points) and 25 s (bands at 267 k-points) on 4 vCPUs (Intel Xeon).", "r²SCAN single point with band energies (6 atoms, 578 k-points, bands at 776 k-points): 14 s on 16 vCPUs (Intel Xeon).", "r²SCAN+SOC single point with band energies, 3 runs (6 atoms, 675 k-points): from 7 s (bands at 49 k-points) to 27 s (bands at 254 k-points) on 16 vCPUs, summing to 55 s.", "r²SCAN+SOC single point with band energies, 2 runs (6 atoms, 675 k-points, bands at 227 k-points): 2.1 to 2.2 min each on 4 vCPUs (Intel Xeon).", "BoltzTraP2, band interpolation and Boltzmann transport, 4 runs (6 atoms, 5 bands): from 19 s (746 irreducible k-points) to 41 s (975 irreducible k-points) on 4 vCPUs (AMD EPYC), summing to 99 s.", "BoltzTraP2, band interpolation and search for valleys (6 atoms, 5 bands, 527 irreducible k-points): 4 s on 4 vCPUs (AMD EPYC).", "Together these used 46 vCPU-minutes."]}}